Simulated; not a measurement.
{"formula": "La5Sc", "space_group": "R32", "property": "Bader charges", "method": {"name": "r²SCAN, with Bader's analysis of the density", "program": "our DFT code", "known_error": "In our tests on over 100 crystals, our DFT code's and VASP's mean charges of an element differed by 0.01 e in the median, and by about 0.3 e at most, in perchlorates, where our DFT code's match a calculation with all the electrons."}, "notes": ["Sites are numbered by element in the order of the structure's list, and are given only where an element's atoms differ by 0.05 e or more.", "A Bader charge is not an oxidation state: in a salt it's usually smaller, and in an alloy it also counts how the atoms share the space.", "Our own script averages the atoms' charges, and gives any maximum of the density on a bond between two like atoms of a non-metal or metalloid to those atoms.", "The remaining notes are on the crystal's structure and ground state.", "r²SCAN can give a metal moments that are too large, or that the real one lacks, and can choose the wrong order."], "caution": "Some of these results are doubtful; see the notes after them.", "values": {"mean_charges_e": null}, "structure": {"cell": {"a": 6.456, "c": 17.676}, "sites": [["La", "6c", 0, 0, 0.1495], ["La", "9d", 0.3832, 0, 0], ["Sc", "3b", 0, 0, 0.5]], "relaxed_in": "r²SCAN", "starting_structure": "a calculated one from the Alexandria database"}, "ground_state": {"method": "r²SCAN", "program": "our DFT code", "energy_above_hull_meV_per_atom": 28, "magnetic_order": "antiferromagnetic"}, "notes_on_the_results": {"notes": ["A run for this analysis departs from the ground state's: a moment differs by 0.59 μB. So one of the two isn't converged, or they are in different states. For that reason its figures, which follow, don't count as the crystal's values.", "Bader charges, in e, as each element's mean: La +0.00 and Sc −0.02.", "Where an element's atoms differ, their charges by site are: La1 +0.25 and La2 −0.16.", "The atoms' regions have mean volumes, in Å³, of: La 36.7 and Sc 29.4."]}, "run_times": {"this_property": ["Our DFT code, r²SCAN single point with Bader charges, 2 runs (12 atoms, 256 k-points, spin-polarised): 1.7 to 2.4 min each on 16 vCPUs (AMD EPYC)."]}}